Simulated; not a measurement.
{"formula": "Ga4SnS7", "space_group": "Pc", "property": "Mössbauer parameters", "of": {"nucleus": "119Sn"}, "method": {"name": "r²SCAN", "program": "dft", "known_error": "In our tests its isomer shifts missed 27 measured ones by 0.12 mm/s on average, and its splittings were typically a quarter off, and too large for tin(II)."}, "notes": ["The parameters are for atoms at rest. Velocities are for the γ ray of 23.87 keV. The splitting has the sign of eQVzz, for the excited level's tabulated quadrupole moment Q of −132 mb (Stone, IAEA, INDC(NDS)-0833, 2021).", "The isomer shift is against CaSnO₃ or SnO₂, from the density at the nucleus by a straight line that is fitted to the measured shifts of 27 sites. How well it ranks similar crystals hasn't been tested.", "Spin–orbit coupling is left out, which can move the gradients at and beside Sn. In our tests it moved some heavy elements' by next to nothing, and Bi's in Bi₂Se₃ by over half.", "The remaining notes are on the crystal's structure and ground state.", "The gap in r²SCAN is typically 20 to 30% too narrow, by our tests."], "values": {"sites": {"Sn": {"isomer_shift_mm_per_s": 3.53, "quadrupole_splitting_mm_per_s": 1.3, "Vzz_1e21_V_per_m2": -15.0, "asymmetry": 0.52, "Vzz_axis": "along b"}}}, "structure": {"cell": {"a": 7.31, "b": 6.42, "c": 12.515, "beta": 106.36}, "sites": [["Ga", "2a", 0, 0.0605, 0], ["Ga", "2a", 0.2491, 0.4251, 0.508], ["Ga", "2a", 0.3703, 0.2469, 0.2424], ["Ga", "2a", 0.5044, 0.0726, 0.0022], ["Sn", "2a", 0.8489, 0.3677, 0.1984], ["S", "2a", 0.0916, 0.0642, 0.1915], ["S", "2a", 0.2163, 0.2435, 0.9294], ["S", "2a", 0.3629, 0.4198, 0.6924], ["S", "2a", 0.4771, 0.2628, 0.4367], ["S", "2a", 0.6029, 0.0608, 0.1935], ["S", "2a", 0.7325, 0.2586, 0.9565], ["S", "2a", 0.9626, 0.2702, 0.4358]], "relaxed_in": "r²SCAN", "starting_structure": "a measured one from the Crystallography Open Database"}, "ground_state": {"method": "r²SCAN", "program": "dft", "energy_above_hull_meV_per_atom": 0, "magnetic_order": "none"}, "notes_on_the_results": {"notes": ["By Löwdin's projections, Sn's valence shell holds 1.85 s and 1.56 p electrons, of which the p orbital along the axis of Vzz holds 0.64 electrons, and the two across it 0.46 each on average. These counts move charge from anions to cations, so they compare only between sites with like neighbours, and to about 0.03 electron. In our tests an imbalance of under 0.2 electron followed the gradient poorly. In a few test crystals an s electron was worth about +3.6 mm/s of shift, and a p electron −0.4."]}, "run_times": {"this_property": ["r²SCAN single point with electric field gradients (24 atoms, 72 k-points): 24 s on 16 vCPUs (AMD EPYC).", "r²SCAN single point (24 atoms, 72 k-points): 31 s on 16 vCPUs (AMD EPYC).", "Together these used 15 vCPU-minutes."]}}